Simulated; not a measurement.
{"formula": "NaPd2PtSi2", "space_group": "Imm2", "property": "optical response and colour of a metal", "method": {"name": "r²SCAN", "program": "dft", "known_error": "In our tests on 21 metals, its reflectance near 633 nm missed the measured one by 4 percentage points in the median, but by 19 to 28 in copper, TiN and AuAl₂, and in an earlier test by 38 in VN."}, "notes": ["The spectrum is that of independent particles, without local fields or spin–orbit coupling. The free electrons' damping isn't calculated, but taken as 0.1 eV. The transitions between bands are smeared by 0.1 eV, and their lifetimes, which would smooth peaks and dips, are left out.", "A reflectance is a flat surface's at normal incidence, and the colour is that of its mirror reflection in daylight. They and ε are means over polarisations. The film is free-standing and has that mean ε, and the sunlight is AM1.5G. The sphere is far smaller than the wavelength, and a value for a range is a mean over photon energy.", "The lowest plasmon is taken as the first energy at which ε₁ rises through zero with an ε₂ under 2, or under 5 if that zero is sharp. The strongest peak of energy loss can lie far higher. Over 8 eV ε₁ often grazes zero, so the plasmon can be many eV wide, and another zero could have counted. Its energy hasn't been tested against measurement."], "values": {"unscreened_plasma_energy_of_free_electrons_eV": 3.29, "least_unscreened_plasma_energy_over_polarisations_eV": 3.19, "polarisation_of_plasmon_and_onset": "none, as they are those of the mean ε", "lowest_plasmon_eV": 16.79, "interband_onset_eV": null, "reflectance_percent": {"450 nm": 45, "550 nm": 49, "633 nm": 53, "650 nm": 54}, "permittivity_at_633_nm": {"ε1": -4.3, "ε2": 16}, "interband_ε2": {"0.5 eV": 30, "0.75 eV": 21, "1 eV": 27, "1.25 eV": 37, "1.5 eV": 27, "2 eV": 15, "3 eV": 9.1, "5 eV": 6.3}, "plasmonic_quality_−ε1/ε2_at_633_nm": 0.27, "colour_CIELAB": {"L*": 75, "a*": 1, "b*": 5, "C*": 5}, "sunlight_absorbed_by_an_opaque_piece_percent": 46, "daylight_through_a_10_nm_film_percent": 33, "width_of_hyperbolic_range_eV": 0.0, "absorption_of_a_small_sphere_in_water_um2_per_um3": {"400 to 700 nm": 21, "700 to 1350 nm": 5.3}, "mean_interband_ε2_from_800_to_2500_nm": 28}, "structure": {"cell": {"a": 7.039, "b": 9.702, "c": 5.744}, "sites": [["Na", "2a", 0, 0, 0], ["Na", "2b", 0, 0.5, 0.4377], ["Pd", "8e", 0.2018, 0.2512, 0.2067], ["Pt", "4c", 0.2856, 0, 0.4506], ["Si", "4d", 0, 0.1494, 0.5068], ["Si", "4d", 0, 0.3074, 0.8805]], "relaxed_in": "r²SCAN", "starting_structure": "a calculated one, made by putting other elements into a structure from the Materials Project or the Crystallography Open Database and relaxing it with the learned potential PET-OMat"}, "ground_state": {"method": "r²SCAN", "program": "dft", "energy_above_hull_meV_per_atom": 0, "magnetic_order": "none"}, "notes_on_the_results": {"notes": ["The free electrons' plasma energy is 3.29 eV (3.3 along a, 3.2 along b and 3.4 along c). The mean ε₁ first rises through zero at 0.71 eV, but with an ε₂ of 25 that is too damped to count as a plasmon. The lowest zero that is sharp, or has little loss, is the plasmon at 16.79 eV.", "Up to 8 eV, the mean ε₂ of the transitions between bands has a local peak of 37 at 1.2 eV. It is already over 1 at 0.3 eV, the lowest energy that is looked at, so no onset is given. A clear window, in which it stays under 1 just above the plasmon, is looked for only where the plasmon lies under 5 eV.", "At 633 nm, by axis, ε is −10 + 25i along a, −0.91 + 12i along b and −1.7 + 10i along c. Depending on the polarisation, it reflects 66% along a, 47% along b and 46% along c, a contrast of 19 points by the unrounded values.", "The absorption of a small sphere of it in water has no strong, clear peak between 0.5 and 5 eV, but rises to 53 μm² per μm³ by 5 eV. The sphere's plasmon needs ε₁ near −3.5 and a small ε₂.", "From 4.53 eV to 8 eV, the highest that is looked at, ε₁ is negative for one polarisation and positive for another, and that is the widest of several such stretches. But to count as hyperbolic it has to be larger in size than ε₂ in both, and no such range is 0.05 eV wide. Within that stretch it comes nearest at 7.40 eV, where ε is −0.78 + 4.6i along a, 0.31 + 5.2i along b and 0.82 + 4.2i along c."]}, "run_times": {"this_property": ["r²SCAN single point with independent-particle optics (12 atoms, 360 k-points, 161 bands, k·p interpolation between the k-points): 3.9 min on 4 vCPUs (Intel Xeon)."]}}